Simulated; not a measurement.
{"property": "adsorption energy", "adsorbate": "H", "adsorbate_name": "hydrogen atom", "adsorbate_formula": "H", "surface": "TiN(111), with a full layer of F in the places of the next N", "series": ["Adsorption of single atoms on TiN(111), with a full layer of F in the places of the next N, changing the element", "Adsorption of H on TiN(111), changing how the surface is ended"], "definition": "The energy of the slab with one adsorbate, less those of the relaxed clean slab and the free adsorbate, so that a negative one means binding. It has no zero-point, thermal or spin–orbit term.", "method": "Plane-wave PAW DFT, with a dipole correction and Gaussian smearing of 0.2 eV, extrapolated to none. r²SCAN+rVV10 relaxed the slabs at a cutoff of 570 eV with a shifted 2×2 mesh, and their energies are single points with a shifted 3×3 mesh. rev-vdW-DF2, vdW-DF2 and RPBE each relaxed the lowest structure and its references again, with no search of its own (so a looser form may be lower in it) and with the slab scaled to its own lattice, at 510 eV (570 for vdW-DF2). The free adsorbate is in a box, at Γ with 0.01 eV of smearing. The DFT code's cutoffs are the middle of a smooth edge, and its single points have its search for lower electronic states. The slab's runs have no spin, and that with the adsorbate was tested for a magnetic state.", "slab": "The slab was cut from the bulk crystal, with 7 atomic layers, of which 4 are Ti. The lowest 3 are held at the bulk's places. A held layer of O covers its back. Its cell has 48 Ti, 36 N, 12 F and 12 O, and one adsorbate on one side, which is 1.08 per nm².", "search": "The learned potential PET-MAD with D3 and another learned potential proposed poses from 128 starts and 8 further moves. DFT took a few steps in 7 trials, and went on to relax 3. The search didn't look for reactions with the surface or for sites beneath it, which may lie lower. Starts were put in contact, so a barrier may lie between the gas and a structure here.", "known_errors": "This sort of face wasn't checked against measurements. On others r²SCAN+rVV10 mostly bound small adsorbates too strongly, with mean errors of 23% for atoms, radicals and CO on bare metals, 31% for other molecules there and 41% on bare conducting compounds. Against the RPA on its own structures, on Cu, Ru, Mo and TiN, r²SCAN+rVV10 bound molecules more strongly by 0.42 eV on average (44%, in 38 cases), and atoms and radicals by 0.45 eV (12%, in 17). rev-vdW-DF2 did so by 21% and 13%. In 70 random cases, two searches that were at least as thorough as this one differed by over 0.05 eV in five (by up to 1.2 eV, or about 50%), and in a sixth only one of them found a minimum with the molecule whole. So a lower structure is missed in a few per cent or more. In 25 cases, 1.3 to 2 times the area moved the energy by 0.02 eV on average (1%), and 0.19 at most. On ten metallic faces two more held layers moved CO's and O's energies by 0.06 eV on average (2%), and by 0.13 at most.", "notes": ["The full, ordered layer is an idealised ending."], "adsorption_energy_eV": {"r²SCAN+rVV10": -1.46, "rev-vdW-DF2": -1.38, "vdW-DF2": -1.46, "RPBE": -1.13}, "agreement": "The 4 functionals agree on the sign. They span 0.33 eV, or 23% of r²SCAN+rVV10's value.", "the_same_from_half_of_H2_eV": {"r²SCAN+rVV10": 0.88, "rev-vdW-DF2": 1.05, "vdW-DF2": 0.99, "RPBE": 1.16}, "in_r²SCAN+rVV10": {"geometry": {"about": "A bond here is a distance within 0.4 Å of the sum of two covalent radii, or 0.3 Å with H.", "binding": "It is bonded to 2 Ti of the surface. Within the slab 1 Ti–F bond opened.", "bonds_to_the_surface": {"adsorbate H to surface Ti (which had 3 F and 3 N among its neighbours)": {"ang": [1.77, 1.79], "bond_index_ICOBI": [0.39, 0.41]}}, "height_of_its_lowest_H_over_the_outermost_F_ang": -0.06, "largest_move_in_the_slab_but_for_H_ang": {"F": 1.06}, "shortest_distance_to_its_periodic_images_ang": 10.35}, "parts_of_the_energy_eV": {"straining_the_slab": 1.09, "joining_the_two_in_those_shapes": -2.55}, "rVV10's_term_within_the_whole_eV": -0.05, "bader_charges_e": {"net_on_the_adsorbate's_atoms": -0.46, "at_its_closest_bonds_before_and_after": {"surface Ti (which had 3 F and 3 N among its neighbours)": [1.79, 1.71]}}, "work_function_clean_and_covered_eV": [4.33, 4.6], "d_band_centre_of_the_clean_site_from_the_fermi_level_eV": {"Ti": 0.66}, "moments_muB": {"free_adsorbate": 1.0, "clean_slab": 0.0, "slab_with_the_adsorbate": 0.0, "of_which_on_the_adsorbate_by_hirshfeld": 0.0}, "vibrations": {"about": "Harmonic and unscaled. The slab is fixed. Modes against the surface are rough, and those under 100 cm⁻¹ aren't listed.", "adsorbed_per_cm": [1603, 1272, 897], "change_of_zero_point_energy_on_adsorption_eV": 0.23}, "other_relaxed_structures": [{"binding": "It is bonded to 3 Ti of the surface, in a hollow with an atom of the next layer beneath it.", "closest_bonds": ["adsorbate H to surface Ti (which had 3 F and 3 N among its neighbours), 1.85 Å", "adsorbate H to surface Ti (which had 3 F and 3 N among its neighbours), 1.85 Å"], "energy_from_the_same_zero_eV": -1.41}, {"binding": "It is bonded to 3 Ti of the surface, in a hollow with no atom of the next layer beneath it. Within the slab 2 Ti–F bonds opened.", "closest_bonds": ["adsorbate H to surface Ti (which had 3 F and 3 N among its neighbours), 1.84 Å", "adsorbate H to surface Ti (which had 3 F and 3 N among its neighbours), 1.84 Å"], "energy_from_the_same_zero_eV": -1.32}], "structure": {"about": "In Å, from the slab's nearest atom, with z along the outward normal.", "cell_ang": [[10.347, 0.0, 0.0], [-5.174, 8.961, 0.0], [0.0, 0.0, 26.0]], "adsorbate": ["H 1.00 -0.85 1.18"], "nearest_atoms_of_the_slab": ["Ti 0.00 0.00 0.00", "Ti 2.44 -1.30 0.20", "F 2.70 0.20 1.60", "F -1.07 -1.53 1.18", "F 1.75 -3.06 1.25", "N 0.85 -1.48 -1.13", "Ti 0.01 -2.96 -0.02", "Ti 2.53 1.44 0.08", "F -0.89 1.50 1.21", "N 0.85 1.50 -1.10", "N 3.43 0.01 -1.07", "F 4.37 -1.55 1.16", "Ti 1.69 0.02 -2.32", "N -1.75 0.00 -1.11", "N 3.40 -2.93 -1.06"]}}, "as_the_other_functionals_relaxed_it": {"rev-vdW-DF2": {"lattice_longer_by_percent": 0.1, "bond_from_its_H_to_Ti_ang": 1.78}, "vdW-DF2": {"lattice_longer_by_percent": 2.5, "bond_from_its_H_to_Ti_ang": 1.79}, "RPBE": {"lattice_longer_by_percent": 1.2, "bond_from_its_H_to_Ti_ang": 1.78}}, "orbital_levels_from_the_vacuum_eV": {"about": "An empty level within 1.2 eV of the vacuum is left out.", "r²SCAN+rVV10": {"free_adsorbate": {"highest_filled": -7.98}}}, "runs_below": "They are those on the slab with its adsorbate, and any that ran out of memory. The references' had like inputs, and are left out with their warnings. The first steps were stopped after six on purpose, which the DFT code can call a failure.", "run_times": ["relaxations with a learned potential, and not DFT (109 atoms): 8 s on one shared H100.", "search for poses with the learned potential PET-MAD-S 1.6.0 and D3 (109 atoms): 316 s on 16 vCPUs (Intel Xeon).", "r²SCAN+rVV10 first steps from several poses in the DFT code, 2 runs (109 atoms): 623 to 951 s each on 8 vCPUs (AMD EPYC).", "r²SCAN+rVV10 relaxation, 2 runs (109 atoms): 100 to 279 s each on 8 vCPUs (AMD EPYC, Intel Xeon).", "r²SCAN+rVV10 forces at displaced structures, for vibrations, in the DFT code (109 atoms): 457 s on 8 vCPUs (AMD EPYC).", "r²SCAN+rVV10 single point (109 atoms): 1,193 s on 16 vCPUs (AMD EPYC).", "r²SCAN+rVV10 single point, 2 runs (109 atoms): 458 to 464 s each on 8 vCPUs (AMD EPYC).", "rev-vdW-DF2 relaxation (109 atoms): 178 s on 8 vCPUs (AMD EPYC).", "rev-vdW-DF2 single point (109 atoms): 113 s on 8 vCPUs (AMD EPYC).", "vdW-DF2 relaxation (109 atoms): 165 s on 8 vCPUs (AMD EPYC).", "vdW-DF2 single point (109 atoms): 188 s on 8 vCPUs (AMD EPYC).", "RPBE relaxation (109 atoms): 127 s on 8 vCPUs (AMD EPYC).", "RPBE single point (109 atoms): 111 s on 8 vCPUs (AMD EPYC)."]}